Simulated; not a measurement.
{"formula": "Pd5BiSe2", "space_group": "I4/mmm", "property": "one free layer's structure and bands, and the energy to peel it off the crystal", "method": {"name": "r²SCAN+rVV10", "program": "dft", "known_error": "In our tests its exfoliation energies lay within the wide scatter of measurements for three crystals and 35% under the one measurement for a fourth, and of gapless layers only graphene has been compared, whose work function it put 0.3 eV too low."}, "notes": ["The layer's values leave out spin–orbit coupling.", "The shortest contact between the crystal's layers is Se–Se.", "The layer was relaxed with about 14 Å of vacuum between its images, keeping its symmetry, and wasn't tested for distortions or unstable vibrations. Its cell is converged to about 0.3% by its stress, with any steps made between relaxations in fixed cells.", "The space group and the ground state are the bulk crystal's, as are the sizes of the errors in the later notes, though their warnings about the method hold for the layer too."], "structure": {"free_layer": {"layer_group_in_its_standard_setting": "p4/mmm", "cell": {"a": 4.156, "b": 4.156, "gamma": 90.0}, "columns": ["element", "x", "y", "height_Å"], "atoms": [["Pd", 0.0, 0.5, -1.972], ["Pd", 0.5, 0.0, -1.972], ["Pd", 0.0, 0.0, 0.0], ["Pd", 0.0, 0.5, 1.972], ["Pd", 0.5, 0.0, 1.972], ["Bi", 0.5, 0.5, 0.0], ["Se", 0.0, 0.0, -3.311], ["Se", 0.0, 0.0, 3.311]], "relaxed_in": "r²SCAN+rVV10"}, "bulk_crystal": {"cell": {"a": 4.156, "c": 17.488}, "sites": [["Pd", "2a", 0, 0, 0], ["Pd", "8g", 0, 0.5, 0.1131], ["Bi", "2b", 0, 0, 0.5], ["Se", "4e", 0, 0, 0.1898]], "relaxed_in": "r²SCAN+rVV10", "starting_structure": "a calculated one from the Alexandria database"}}, "values": {"exfoliation_energy_meV_per_Å2": 32.3, "exfoliation_energy_meV_per_atom": 70, "layer_band_gap_eV": 0.0, "layer_states_at_fermi_level_per_eV_per_atom": 0.45, "layer_work_function_eV": 4.88, "layer_magnetic_order": "none", "layer_thickness_between_outermost_nuclei_Å": 6.62, "layer_strain_when_freed_percent": 0.0, "layer_spacing_in_the_crystal_Å": 8.74, "shortest_contact_between_layers_Å": 3.62}, "ground_state": {"method": "r²SCAN+rVV10", "program": "dft", "energy_above_hull_meV_per_atom": 49, "magnetic_order": "none"}, "run_times": {"this_property": ["r²SCAN+rVV10 single point, 2 runs (8 atoms, 1,352 k-points): 20 to 32 s each on 16 vCPUs (AMD EPYC).", "r²SCAN+rVV10 single point, 4 runs (8 atoms, 169 k-points, cell with vacuum): from 19 s to 40 s (spin-polarised) on 4 vCPUs (AMD EPYC), summing to 2.0 min.", "r²SCAN+rVV10 relaxation in a fixed cell, 2 runs (8 atoms, 169 k-points, cell with vacuum, 4 steps): 13 s each on 16 vCPUs (AMD EPYC).", "r²SCAN+rVV10 single point with band energies (8 atoms, 169 k-points, bands at 77 k-points, cell with vacuum): 16 s on 16 vCPUs (AMD EPYC).", "Together these used 33 vCPU-minutes."]}}